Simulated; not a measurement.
{"formula": "TlAgTe", "space_group": "Pnma", "property": "relaxed structure and formation energy", "method": {"name": "r²SCAN+rVV10", "program": "our DFT code", "known_error": "On compounds with a large volume per atom in our tests, it missed measured formation enthalpies by 0.06 eV per atom and volumes by 1.7% on average. Its competing phases and elements may have used any of our builds. Put on one zero, their energies agreed within 0.13 meV per atom in nine of ten, but about one magnetic run in fifty ended in another state."}, "notes": ["A learned potential took the relaxation's first steps, and DFT finished it. No distortion of lower symmetry was looked for, except any that an order of spins or orbitals brings, so the crystal may be unstable against one.", "The values with spin–orbit coupling rest on a further run, with no atom moved. All the others leave it out. In our tests on six compounds, our DFT code and VASP differed by 0.01 eV per atom on average in the coupling's effect on the formation energy.", "The hull is built from a list of measured and predicted phases of these elements, in the same method. Most of those were relaxed by a learned potential and then loosely by DFT, which in a few left the potential's cell as it was.", "In our tests the cohesive energies of 22 transition metals missed by 0.4 eV per atom on average, and a compound carries its elements' errors in proportion.", "Without spin–orbit coupling, which lowers free atoms of Tl, Pb, Bi and Po, the cohesive energy is too high.", "The formation energy is relative to hcp Tl, fcc Ag and trigonal Te.", "Our list of phases has no other structure of this formula, so none was compared.", "r²SCAN+rVV10 puts Cu's and Ag's filled d levels too high, so such a compound's gap is typically 0.6 to 1.1 eV too narrow, and can close.", "With spin–orbit coupling a gap in r²SCAN+rVV10 is usually too narrow, so it needn't be nearer the real one than the gap without."], "values": {"formation_energy_eV_per_atom": -0.243, "energy_above_hull_meV_per_atom": 0, "cohesive_energy_eV_per_atom": 2.92, "band_gap_eV": 0.84, "gap_is_direct": false, "least_direct_gap_eV": 0.95, "density_g_per_cm3": 8.79, "volume_Å3_per_atom": 27.69, "magnetic_order": "none", "formation_energy_with_spin_orbit_eV_per_atom": -0.198, "band_gap_with_spin_orbit_eV": 0.59, "least_direct_gap_with_spin_orbit_eV": 0.69, "dimensions_of_bonding": 3, "is_polar": false, "nearest_neighbours_Å": {"Ag–Te": 2.79, "Tl–Ag": 3.35}, "neighbours": {"Tl": "4 Ag (2 at 3.35, 1 at 3.45 and 1 at 3.55 Å), 6 Te at 3.46 to 3.64 Å and 2 Tl at 3.69 Å", "Ag": "4 Te (1 at 2.79, 2 at 2.84 and 1 at 3.04 Å) and 4 Tl (2 at 3.35, 1 at 3.45 and 1 at 3.55 Å)", "Te": "4 Ag (1 at 2.79, 2 at 2.84 and 1 at 3.04 Å) and 6 Tl at 3.46 to 3.64 Å"}, "shortest_distances_of_other_pairs_Å": {"Ag–Ag": 3.99}, "lowest_mixture_of_other_formulas": [{"formula": "Tl3AgTe2", "space_group": "P2_1/c", "share_of_atoms": 0.56, "formation_energy_eV_per_atom": -0.293, "structure_is_from": "the Materials Project"}, {"formula": "Tl4Ag18Te11", "space_group": "I4mm", "share_of_atoms": 0.44, "formation_energy_eV_per_atom": -0.154, "structure_is_from": "the Materials Project"}], "energy_above_that_mixture_meV_per_atom": -11}, "measured": ["Measured at an unlisted temperature: a = 8.754 Å, b = 4.854 Å and c = 7.750 Å (Ayral-Marin et al., Journal of Physics and Chemistry of Solids, 1988; COD 1509557). The relaxed volume is 0.9% larger. In the measured cell, the relaxed fractional coordinates put every atom within 0.05 Å of its measured place.", "The measured enthalpy of formation is −0.22 eV per atom, at 298 K, by electromotive force measurements, taken here to be of the form with space group Pnma (quoted by Babanly et al., Electromotive Force and Measurement in Several Systems, 2011).", "The measured standard entropy is 56.3 ± 2 J/(K·mol of atoms), the lower of two values that differ by 6%, at 298 K, by electromotive force measurements (quoted by Babanly et al., Electromotive Force and Measurement in Several Systems, 2011).", "A measured enthalpy of formation is usually for about 298 K, and from the elements in their standard states. It includes zero-point motion and the heat that the compound and its elements take up from 0 K, which a calculated formation energy leaves out.", "Measured: formation enthalpy -62.8 kJ/mol (298 K, EMF).", "Measured: formation enthalpy -63.59 kJ/mol (298 K, EMF).", "Measured: formation enthalpy -64 kJ/mol, or -0.22 eV per atom (at 298 K, by electromotive force measurements).", "Measured: volume 27.63 Å³/atom (diffraction)."], "structure": {"cell": {"a": 8.696, "b": 4.885, "c": 7.823}, "sites": [["Tl", "4c", 0.0144, 0.25, 0.1761], ["Ag", "4c", 0.335, 0.25, 0.916], ["Te", "4c", 0.1842, 0.25, 0.6013]], "relaxed_in": "r²SCAN+rVV10", "before_relaxation": {"source": "a measured one from the Crystallography Open Database", "space_group": "Pnma", "cell": {"a": 8.754, "b": 4.854, "c": 7.75}, "sites": [["Tl", "4c", 0.0101, 0.25, 0.1746], ["Ag", "4c", 0.3387, 0.25, 0.9206], ["Te", "4c", 0.1859, 0.25, 0.6067]]}}, "notes_on_the_results": {"notes": ["Through its 6 Te, Tl shares faces with 2 Tl and 3 Ag, edges with 6 Tl and 3 Ag, and corners with 12 Tl (Tl–Te–Tl 116 to 139°) and 9 Ag. Through its 4 Te, Ag shares faces with 3 Tl, edges with 3 Tl and 2 Ag, and corners with 9 Tl and 8 Ag (Ag–Te–Ag 118 to 121°).", "The relaxed crystal is itself among the listed phases, one from the Materials Project, and the Materials Project or the COD lists a sample in its space group.", "No moments survive from a start with parallel spins.", "The band gap is indirect, from a point near k = (0.21, 0, 0) to a point near k = (0, 0.47, 0.43). The least direct gap lies at a point near k = (0.21, 0, 0). Here k is in the reciprocal axes of the conventional cell."]}, "run_times": {"relaxation_and_ground_state": ["Our DFT code, r²SCAN+rVV10 single point, 3 runs (12 atoms): from 8 s (54 k-points) to 23 s (128 k-points) on 4 vCPUs, summing to 41 s.", "Our DFT code, r²SCAN+rVV10 relaxation (12 atoms, 60 k-points, 7 steps): 30 s on 4 vCPUs (Intel Xeon 6975P-C).", "Our DFT code, r²SCAN+rVV10 single point with band energies, 4 runs (12 atoms, 72 k-points): from 15 s (bands at 49 k-points) to 22 s (bands at 87 k-points) on 4 vCPUs (Intel Xeon), summing to 68 s.", "Our DFT code, r²SCAN+rVV10 single point with band energies (12 atoms, 72 k-points, bands at 10 k-points): 6 s on 16 vCPUs (AMD EPYC).", "Our DFT code, r²SCAN+rVV10+SOC single point with band energies (12 atoms, 54 k-points, bands at 14 k-points): 19 s on 16 vCPUs (AMD EPYC).", "Our DFT code, r²SCAN+rVV10+SOC single point with band energies (12 atoms, 54 k-points, with a search for the band edges over many further k-points): 4 s on one H100 GPU.", "Together these used 16 vCPU-minutes and 4 s of an H100."]}}